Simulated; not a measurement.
{"formula": "C4H8Cl3NO", "space_group": "Cc", "property": "spin–orbit splittings at the band edges", "method": {"name": "r²SCAN with spin–orbit coupling", "program": "dft", "known_error": "In our tests on 11 semiconductors with no atom heavier than tellurium, r²SCAN's split-off energies were typically 5% under the measured ones (in Carrier and Wei, arXiv:cond-mat/0403409), while its gaps are usually too narrow, and its spin splittings have had only one test against measurement (Sakano et al., arXiv:1205.3005)."}, "notes": ["The bands, and so the gap, were made self-consistent with spin–orbit coupling, with no atom moved.", "Coordinates of k are in the reciprocal axes of the conventional cell.", "The remaining notes are on the crystal's structure and ground state.", "In a crystal of molecules, the gap in r²SCAN+rVV10 was typically 35 to 45% narrower than by G₀W₀ in our tests."], "values": {"r²SCAN_gap_without_the_coupling_eV": 4.07, "r²SCAN_gap_with_the_coupling_eV": 4.07, "valence_top_at": "Γ", "conduction_bottom_at": "zone-boundary point k = (0, 1, 0)", "valence_spin_splitting_meV": 0, "valence_spin_splitting_coefficient_α_eV_Å": "under 0.05", "conduction_spin_splitting_meV": 0, "conduction_spin_splitting_coefficient_α_eV_Å": "under 0.05"}, "structure": {"cell": {"a": 8.118, "b": 8.568, "c": 12.263, "beta": 108.33}, "sites": [["C", "4a", 0, 0.0053, 0], ["C", "4a", 0.0108, 0.3049, 0.2221], ["C", "4a", 0.0207, 0.413, 0.7086], ["C", "4a", 0.3712, 0.0371, 0.8325], ["H", "4a", 0.0627, 0.0974, 0.0601], ["H", "4a", 0.0817, 0.4431, 0.6442], ["H", "4a", 0.1106, 0.3441, 0.7766], ["H", "4a", 0.2496, 0.0231, 0.2885], ["H", "4a", 0.3429, 0.1513, 0.8615], ["H", "4a", 0.4421, 0.0321, 0.4075], ["H", "4a", 0.4041, 0.1565, 0.1699], ["H", "4a", 0.4588, 0.2919, 0.7604], ["O", "4a", 0.0945, 0.2816, 0.1551], ["N", "4a", 0.4738, 0.055, 0.7558], ["Cl", "4a", 0.1523, 0.1465, 0.5068], ["Cl", "4a", 0.324, 0.4348, 0.0423], ["Cl", "4a", 0.425, 0.4125, 0.3605]], "relaxed_in": "r²SCAN+rVV10", "starting_structure": "a measured one from the Crystallography Open Database"}, "ground_state": {"method": "r²SCAN+rVV10", "program": "dft", "energy_above_hull_meV_per_atom": 285, "magnetic_order": "none"}, "notes_on_the_results": {"notes": ["Without the coupling, neither edge is a threefold level that lies clear of the other bands, so no split-off energy is given.", "Spins at the valence edge: the band's two branches lie within 1 meV of each other. Near Γ they have no splitting that is linear in k, or one with a coefficient under 0.05 eV Å.", "Spins at the conduction edge: the band's two branches lie within 1 meV of each other. Near the zone-boundary point k = (0, 1, 0) they have no splitting that is linear in k, or one with a coefficient under 0.05 eV Å. The fit gives about 0.005, which is too small to be resolved here.", "The remaining notes are on the crystal's structure and ground state.", "Its volume ends 8% smaller than in the measured structure from which it began. The calculation leaves out thermal and zero-point expansion."]}, "run_times": {"this_property": ["r²SCAN single point (34 atoms, 24 k-points): 8 s on 4 vCPUs (AMD EPYC).", "r²SCAN single point (34 atoms, 120 k-points): 23 s on 16 vCPUs (Intel Xeon).", "r²SCAN single point with band energies, 3 runs (34 atoms, 24 k-points): from 10 s (bands at 78 k-points) to 19 s (bands at 42 k-points) on 16 vCPUs, summing to 40 s.", "r²SCAN+SOC single point with band energies (34 atoms, 24 k-points, with a search for the band edges over many further k-points): 74 s on 16 vCPUs (Intel Xeon).", "Together these used 37 vCPU-minutes."]}}